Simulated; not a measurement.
{"property": "how strain changes a hop's barrier", "host": "bcc Nb", "formula": "Nb", "defect": "Sn on a site of Nb paired with a vacancy of Nb", "symbol": "Sn_Nb–v_Nb", "method": "Plane-wave PAW DFT, in a supercell of 128 sites with 4×4×4 k-points, Methfessel–Paxton smearing of 0.2 eV and the defect's own symmetry, at 0 K and without vibrations, dispersion or spin–orbit coupling. The starts are the lowest form and the highest saddle of the lowest path for long-range travel that a search with elastic bands had found in r²SCAN, without strain and with an older build. That path keeps the vacancy within 4.7 Å of the guest. PBEsol relaxed the atoms to 0.005 eV/Å without strain, and to 0.01 at each strain of the series. The saddle, to twice those forces, came from a minimum-mode search on 2×2×2 k-points that tested its curvature and order once but not its ends, and was mostly followed by relaxations across that mode and our own Newton steps along it. r²SCAN and RPBE each moved the atoms again, without strain. Each method has its own lattice and elastic constants, and its cutoff's middle is 390 eV in PBEsol, 450 eV in r²SCAN and 390 eV in RPBE. Each relaxed cell was searched for lower electronic states of that symmetry. A strained one starts from the unstrained structure and magnetic order, so another form may come lower under strain. Dipoles come from the stress less the perfect supercell's, averaged over the defect's own symmetry.", "known_error": "This kind missed its check against measurements. The main methods missed five measured migration volumes, all small and four of them in metals, by 93% of their mean size on average, and one in its sign. PBEsol came within 15% on average of ten activation volumes of diffusion in Cu, Ag, Au and Al, but those are mostly the vacancy's formation. Five interstitials' anisotropies at rest in bcc metals came within 4% on average, though four were measured only as one range. No compound or saddle's anisotropy was checked. The k-mesh suits the barrier and the migration volume, in which its error mostly cancels, but is coarse for each state's own relaxation volume and dipole. ", "definitions": "Strain and stress are positive in tension. The conventional cell's a lies along x and its b in the plane of x and y, and tensors are listed as xx, yy, zz, yz, xz and xy. The elastic dipole is minus the formation energy's slope in the strain, with the atoms' chemical potentials fixed. The relaxation volume is that energy's slope in the pressure, where 1 Å³ is 6.24 meV/GPa. It's the crystal's change of volume at a fixed number of sites. An atom's listed neighbours are only its nearest, and may leave out bonds that are over about a tenth longer. So these volumes and the series leave out the new site that a vacancy's atom may take elsewhere, which its formation volume and enthalpy would include. The barrier is the saddle's energy over the lowest form's, which needn't lie beside it, and leaves out the defect's formation. The migration dipole is the saddle's less the mean over the lowest form's orientations, and a positive migration volume means that pressure raises the barrier. Under biaxial strain the crystal is a film on the named plane with a free face, and under uniaxial stress a bar along the named direction with free sides, both by linear elasticity. Slopes are for the printed orientation under each equivalent plane or direction. The series takes at each sign the one that lowers the energy most, as if the defect could turn, and does so for the form and the saddle separately, so it gives the easiest copy of this hop, which needn't be enough for long-range travel. The barrier's slopes hold only while a strain splits the lowest form's orientations by less than kT.", "notes": ["PBEsol's C44 for niobium is about half the measured one.", "Another saddle on the path lay within 0.15 eV of this one, and could become the highest under strain.", "Another form lay within 0.15 eV of the lowest, and could fall below it under strain.", "The test that the saddle is of first order didn't settle."], "host_crystal": {"space_group": "Im-3m", "a_b_c_Å": {"PBEsol": [3.271, 3.271, 3.271], "r²SCAN": [3.303, 3.303, 3.303], "RPBE": [3.329, 3.329, 3.329]}, "volume_per_atom_Å3": {"PBEsol": 17.51, "r²SCAN": 18.02, "RPBE": 18.45}, "bulk_modulus_GPa": {"PBEsol": 182, "r²SCAN": 175, "RPBE": 163}, "elastic_constants_in_PBEsol_GPa": {"C11": 265, "C12": 141, "C44": 15}}, "lowest_form": {"structure_in_PBEsol": {"point_group_within_0.04_Å": "3m", "in_words": "One Sn has 10 Nb at 2.90 to 3.12 Å, and lies 0.20 Å from a site of Nb, which in the perfect crystal has 8 neighbours at a mean 2.83 Å. A site of Nb, which in the perfect crystal has 8 neighbours at a mean 2.83 Å, is empty, with 1 Nb at 2.56 Å, 1 Sn at 2.63 Å and 6 Nb at 2.74 to 2.81 Å from its middle.", "nearest_atoms_Å": ["Sn -0.76 -0.76 0.76", "Nb 2.24 2.24 -2.24", "Nb 2.36 -0.82 0.82", "Nb -0.82 2.36 0.82", "Nb -0.82 -0.82 -2.36", "Nb 2.35 -0.92 -2.35", "Nb 2.35 2.35 0.92", "Nb -0.92 2.35 -2.35", "Nb -2.61 0.82 -0.82", "Nb 0.82 0.82 2.61", "Nb 0.82 -2.61 -0.82", "Nb -2.50 -2.50 -0.84", "Nb 0.84 -2.50 2.50", "Nb -2.50 0.84 2.50", "Nb -2.49 -2.49 2.49"]}, "Bader_charges_and_volumes_in_PBEsol": "Sn -0.70 e and 22.9 Å³", "elastic_dipole_eV": {"PBEsol": [-5.8, -5.8, -5.8, 1.1, 1.1, -1.1], "r²SCAN": [-5.4, -5.4, -5.4, 1.1, 1.1, -1.1], "RPBE": [-4.7, -4.7, -4.7, 1.0, 1.0, -1.0]}, "relaxation_volume_Å3": {"PBEsol": -5.1, "r²SCAN": -5.0, "RPBE": -4.6}}, "saddle": {"structure_in_PBEsol": {"point_group_within_0.04_Å": "m", "in_words": "One Sn has 8 Nb at 2.85 to 2.95 Å and 3 Nb at 3.17 to 3.18 Å, and lies on a site of Nb, which in the perfect crystal has 8 neighbours at a mean 2.83 Å. One Nb lies between the sites, with 5 Nb at 2.73 to 2.83 Å and 1 Sn at 2.88 Å. A site of Nb, which in the perfect crystal has 8 neighbours at a mean 2.83 Å, is empty, with 4 Nb at 2.61 to 2.75 Å, 1 Sn at 2.90 Å and 2 Nb at 2.92 Å from its middle. A site of Nb, which in the perfect crystal has 8 neighbours at a mean 2.83 Å, is empty, with 7 Nb at 2.62 to 2.98 Å from its middle.", "nearest_atoms_Å": ["Sn -0.64 -0.64 1.92", "Nb 0.25 0.25 -0.67", "Nb 2.51 2.51 1.72", "Nb -2.14 -2.14 -2.96", "Nb -2.22 -2.22 0.12", "Nb 2.69 -0.68 -1.50", "Nb -0.68 2.69 -1.50", "Nb 2.54 2.54 -1.48", "Nb 2.54 -0.67 1.76", "Nb -0.67 2.54 1.76", "Nb -2.19 1.03 -3.03", "Nb 1.03 -2.19 -3.03", "Nb 1.05 1.05 -3.24", "Nb -2.35 1.00 0.16", "Nb 1.00 -2.35 0.16", "Nb 1.03 1.03 3.51", "Nb -2.31 -2.31 3.56", "Nb -2.34 1.08 3.50", "Nb 1.08 -2.34 3.50", "Nb -0.62 -0.62 5.08"]}, "Bader_charges_and_volumes_in_PBEsol": "Sn -0.78 e and 21.6 Å³; Nb +0.14 e and 20.2 Å³", "elastic_dipole_eV": {"PBEsol": [-6.3, -6.3, -3.2, -1.6, -1.6, -2.0], "r²SCAN": [-5.7, -5.7, -3.3, -1.8, -1.8, -2.1], "RPBE": [-5.0, -5.0, -2.4, -1.7, -1.7, -2.0]}, "relaxation_volume_Å3": {"PBEsol": -4.6, "r²SCAN": -4.5, "RPBE": -4.1}}, "hop": {"largest_moves_between_its_ends": "Nb by (1.5, 1.5, 1.4) Å", "barrier_eV": {"PBEsol": 0.78, "r²SCAN": 0.71, "RPBE": 0.72}, "migration_dipole_eV": {"PBEsol": [-0.4, -0.4, 2.6, -1.6, -1.6, -2.0], "r²SCAN": [-0.3, -0.3, 2.1, -1.8, -1.8, -2.1], "RPBE": [-0.4, -0.4, 2.3, -1.7, -1.7, -2.0]}, "migration_volume_Å3": {"PBEsol": 0.5, "r²SCAN": 0.5, "RPBE": 0.5}, "slopes_of_the_barrier": {"meV_per_%_of_biaxial_strain": {"(1 1 0)": {"PBEsol": -78, "r²SCAN": -77, "RPBE": -75}, "(1 -1 0)": {"PBEsol": 21, "r²SCAN": 31, "RPBE": 25}, "(1 0 -1), (0 1 -1)": {"PBEsol": 51, "r²SCAN": 52, "RPBE": 51}, "(1 0 1), (0 1 1)": {"PBEsol": -31, "r²SCAN": -37, "RPBE": -34}}, "meV_per_%_of_strain_under_uniaxial_stress": {"[1 0 0], [0 1 0]": {"PBEsol": 12, "r²SCAN": 9, "RPBE": 11}, "[0 0 1]": {"PBEsol": -29, "r²SCAN": -23, "RPBE": -26}}}, "classical_rates_with_an_assumed_prefactor_of_1e13_per_s": {"at_400_°C": {"log10_of_hops_per_s": {"PBEsol": 7.1, "r²SCAN": 7.7, "RPBE": 7.6}, "factor_at_1_GPa_of_pressure": {"PBEsol": 0.95, "r²SCAN": 0.95, "RPBE": 0.95}, "range_of_the_methods_in_decades": 0.5}}}, "agreement_of_the_methods": "Each of the defect's volumes and slopes has 3 methods. Of the 9 that aren't close to zero, they agree on every sign, and their range is a median 11% of the largest size.", "series_in_PBEsol": {"hydrostatic_pressure": {"volume_change_%": [-1.5, 0.0, 1.5], "pressure_GPa": [2.82, 0.0, -2.65], "lowest_form": {"mean_distance_from_Sn_to_its_10_nearest_Nb_Å": [2.963, 2.983, 3.005], "mean_distance_from_an_empty_site_of_Nb_to_its_neighbours_Å": [2.71, 2.731, 2.754]}, "saddle": {"mean_distance_from_Sn_to_its_11_nearest_Nb_Å": [2.952, 2.97, 2.989], "mean_distance_from_an_empty_site_of_Nb_to_its_neighbours_less_any_that_has_left_its_site_Å": [2.782, 2.8, 2.819]}, "barrier_eV": [0.791, 0.782, 0.774]}, "biaxial_strain_on_(1 1 0)_unless_another_is_named": {"strain_%": [-2.0, -1.0, 0.0, 1.0, 2.0], "stress_GPa": [-2.98, -1.47, 0.0, 1.09, 1.8], "volume_change_per_unit_strain": 0.49, "lowest_form": {"plane": ["(1 -1 0)", "(1 -1 0)", null, "(1 1 0)", "(1 1 0)"], "mean_distance_from_Sn_to_its_10_nearest_Nb_Å": [2.972, 2.978, 2.983, 2.991, 2.996], "mean_distance_from_an_empty_site_of_Nb_to_its_neighbours_Å": [2.715, 2.724, 2.731, 2.737, 2.742]}, "saddle": {"plane": ["(1 0 -1)", "(1 0 -1)", null, "(1 1 0)", "(1 1 0)"], "mean_distance_from_Sn_to_its_11_nearest_Nb_Å": [2.959, 2.965, 2.97, 2.976, 2.982], "mean_distance_from_an_empty_site_of_Nb_to_its_neighbours_less_any_that_has_left_its_site_Å": [2.792, 2.796, 2.8, 2.806, 2.813]}, "barrier_eV": [0.742, 0.759, 0.782, 0.734, 0.708]}, "uniaxial_stress_along_[1 0 0]_unless_another_is_named": {"strain_%": [-1.0, 0.0, 1.0], "stress_GPa": [-1.64, 0.0, 1.69], "volume_change_per_unit_strain": 0.3, "lowest_form": {"mean_distance_from_Sn_to_its_10_nearest_Nb_Å": [2.979, 2.983, 2.988], "mean_distance_from_an_empty_site_of_Nb_to_its_neighbours_Å": [2.726, 2.731, 2.736]}, "saddle": {"direction": ["[1 0 0]", null, "[0 0 1]"], "mean_distance_from_Sn_to_its_11_nearest_Nb_Å": [2.967, 2.97, 2.975], "mean_distance_from_an_empty_site_of_Nb_to_its_neighbours_less_any_that_has_left_its_site_Å": [2.796, 2.8, 2.803]}, "barrier_eV": [0.765, 0.782, 0.749]}}, "run_times": ["PBEsol relaxation and search for lower states of the perfect supercell, in the DFT code (128 atoms): 72 s on 32 vCPUs (AMD EPYC).", "PBEsol relaxation and search for lower states, in the DFT code (127 atoms): 545 s on 32 vCPUs (Intel Xeon).", "PBEsol relaxations and searches for lower states under strain of the perfect supercell, in the DFT code, 6 runs (128 atoms): 153 to 947 s each on 32 vCPUs (AMD EPYC, Intel Xeon).", "PBEsol relaxations and searches for lower states under strain, in the DFT code, 3 runs (127 atoms): 938 to 2,871 s each on 32 vCPUs (AMD EPYC).", "PBEsol saddle search, in the DFT code (127 atoms): 967 s on 32 vCPUs (AMD EPYC).", "PBEsol saddle search and search for lower states, in the DFT code (127 atoms): 831 s on 32 vCPUs (AMD EPYC).", "PBEsol saddle searches and searches for lower states under strain, in the DFT code, 3 runs (127 atoms): 1,777 to 3,477 s each on 32 vCPUs (AMD EPYC, Intel Xeon).", "PBEsol saddle searches and searches for lower states under strain, in the DFT code, in which at least one calculation stopped for want of memory, 2 runs (127 atoms): 808 to 949 s each on 32 vCPUs (Intel Xeon).", "r²SCAN relaxation and search for lower states of the perfect supercell, in the DFT code (128 atoms): 108 s on 32 vCPUs (Intel Xeon).", "r²SCAN relaxation and search for lower states, in the DFT code (127 atoms): 642 s on 32 vCPUs (AMD EPYC).", "r²SCAN saddle search and search for lower states, in the DFT code (127 atoms): 1,625 s on 32 vCPUs (AMD EPYC 9755).", "RPBE relaxation and search for lower states of the perfect supercell, in the DFT code (128 atoms): 79 s on 32 vCPUs (AMD EPYC).", "RPBE relaxation and search for lower states, in the DFT code (127 atoms): 821 s on 32 vCPUs (AMD EPYC 9755).", "RPBE saddle search and search for lower states, in the DFT code (127 atoms): 657 s on 32 vCPUs (AMD EPYC)."]}